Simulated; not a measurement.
{"material": "amorphous SiO₂/largely crystalline HfO₂ with an oxide layer of 50% Ga and 50% V", "family": "dipole layers between amorphous silica and largely crystalline hafnia", "design": {"dopant": "V", "codopant": "Ga", "share": 50}, "added_cations_1e14_per_cm2": {"Ga": 3.63, "V": 3.63}, "method": "Learned potentials made this structure. NEP89 quenched the two films, and PET-MAD relaxed them, and then, with every mass set to 25 u, melted the middle of the stack at 5000 K, held it at 3200 K for 4.5 ps, cooled it to 1400 K in 9 ps and then to 100 K, and relaxed it. r²SCAN at 500 eV (PAW, Γ point, dipole correction) then relaxed it for up to 12 steps, towards 0.12 eV/Å. Atoms tagged 0 stayed where the potentials put them, and those tagged 2 moved as one body. The undoped stacks' and crystalline oxides' values were calculated beforehand in the DFT code, with the same PAW files. A threshold shift is the vacuum step of a blank, which is the same stack with a layer of HfO₂, less this stack's.", "check_against_measurements": "This method missed its check: for six elements, differences between mean shifts were 0.32 V off, where 0.25 was allowed and predicting no change gives 0.44. That supports a large change's direction, and not its size. The other quantities are unchecked. No measured shift was compared for Ga. No measured shift was compared for V.", "limits": "There is no silicon channel, gate metal or fixed charge, and the layer was put at the interface by hand. The potentials have no explicit long-range electrostatics. PET-MAD's energies favour large dipoles more than r²SCAN's do, so it probably exaggerates differences between layers. The slab's free faces can set its gap. The melt's height is fixed by an assumed volume for each oxide, which the added thickness mostly repeats.", "note": "This is one small glass. Its step scatters from glass to glass by 0.6 to 1.2 V, depending on the layer, so only the mean of many is a prediction. A state's shares are as the DFT code divides it among the atoms, and another division would give other shares.", "zero_of_the_shifts": "The blank only adds HfO₂ to HfO₂, which should shift nothing, yet its vacuum step lies 0.26 ± 0.05 V from that of the stack with no layer, for an unknown cause. So the zero of these shifts is unsure by about that much, and those from the blank were mostly more negative than the measured ones. This layer's mean shift is negative from the blank and positive from the stack with no layer, so the calculation doesn't show which way it moves a threshold.", "threshold_shift_of_all_cells_V": {"mean": -0.063, "standard_error": 0.073, "cells": 124, "mean_from_the_stack_with_no_layer": 0.216}, "r2SCAN": {"vacuum_step_hafnia_less_silica_eV": -1.14, "slab_gap_eV": 2.088, "highest_filled_state_shares": {"Si": 0.0, "O": 0.95, "Hf": 0.05, "Ga": 0.0, "V": 0.0}, "lowest_empty_state_shares": {"Si": 0.0, "O": 0.25, "Hf": 0.03, "Ga": 0.0, "V": 0.72}, "threshold_shift_V": -0.108, "largest_force_left_eV_per_angstrom": 0.08, "dopants": {"Ga": {"effective_coordination_number": 4.54, "oxygen_bond_angstrom": 1.908, "share_of_its_oxygens_on_Si": 0.21, "share_of_its_oxygens_on_Hf": 0.5}, "V": {"effective_coordination_number": 3.93, "oxygen_bond_angstrom": 1.719, "share_of_its_oxygens_on_Si": 0.25, "share_of_its_oxygens_on_Hf": 0.56}}, "Si_O_Si_bridges": 44, "oxygens_on_one_Si": 8, "O_O_bonds": 0}, "structure_from_the_learned_potentials": {"cell_angstrom": [10.5, 10.5, 29.0], "elements": "Si O O O O O O Si O Si O O Si O Si Si O O O O O O O Si O Si Si Si O Si O O Si O Si O O O Si Si O O O O O O Si Si O O O O O O Si Si O O O O O Si Si O O O O Si O Si O Si Hf O O Hf O O Hf Hf Hf O O Hf O O Hf O O O O O O Hf Hf O O Hf O O O O O O O O Hf O O Hf O O Hf Hf O O Hf O O O O O O Hf O Hf O O O Hf O O O Hf Hf Hf Hf O O O O O Hf Hf O O O O Ga V O Ga O Ga O O O O O Ga V O O O V O O V", "tags": "111010101010111010011001010101100011111010010110000111001101001101000001211112221112221121212212111211121112221221221211222121111212212121212222111111111111111111111111", "positions_angstrom": [[7.202, 3.74, 11.654], [1.872, 0.355, 11.165], [8.385, 0.324, 13.885], [4.388, 4.452, 5.973], [2.594, 8.342, 11.678], [7.135, 4.186, 5.905], [1.816, 3.04, 11.791], [8.097, 5.47, 6.281], [7.918, 2.331, 12.099], [2.338, 1.19, 5.717], [6.444, 1.047, 9.712], [5.652, 2.505, 7.35], [5.581, 7.506, 9.583], [6.951, 6.623, 9.744], [9.137, 5.876, 12.542], [0.326, 8.301, 8.342], [8.164, 9.684, 10.74], [5.387, 7.601, 7.95], [7.51, 8.94, 6.884], [6.326, 0.243, 12.167], [5.048, 9.256, 14.334], [2.685, 3.723, 7.685], [7.8, 0.941, 7.474], [1.413, 4.506, 12.373], [9.202, 10.196, 5.328], [7.29, 1.195, 13.065], [0.176, 9.542, 5.66], [3.419, 6.955, 11.839], [9.549, 5.746, 5.58], [1.97, 1.891, 10.681], [8.796, 7.196, 11.674], [5.148, 8.707, 5.688], [6.307, 1.23, 8.122], [0.181, 9.492, 7.274], [1.547, 9.284, 10.902], [4.043, 7.05, 13.343], [9.536, 8.065, 9.279], [4.43, 6.84, 10.548], [7.317, 5.216, 9.007], [5.132, 10.328, 5.945], [9.337, 6.32, 14.071], [1.743, 5.409, 5.745], [5.978, 4.854, 8.186], [2.5, 5.608, 11.873], [0.517, 6.892, 7.552], [3.3, 2.006, 9.673], [4.54, 7.741, 14.739], [0.481, 6.482, 5.978], [0.49, 7.967, 5.192], [2.345, 2.781, 5.259], [3.814, 0.568, 5.399], [5.725, 9.01, 10.18], [1.531, 8.789, 9.34], [10.447, 5.082, 11.968], [2.765, 4.144, 6.114], [6.256, 7.944, 6.62], [5.611, 3.696, 11.962], [3.379, 7.943, 15.983], [8.501, 5.274, 7.856], [7.855, 4.915, 12.545], [6.557, 0.323, 5.282], [7.849, 10.387, 6.213], [6.65, 10.232, 10.664], [0.069, 9.056, 11.511], [1.267, 0.123, 5.087], [0.962, 2.309, 9.433], [5.297, 0.058, 7.57], [2.272, 2.344, 8.43], [1.971, 1.234, 7.3], [5.749, 4.013, 6.796], [7.004, 6.656, 6.001], [9.23, 8.481, 10.814], [10.011, 2.237, 23.477], [2.45, 2.405, 18.51], [7.126, 4.028, 20.318], [0.69, 5.655, 19.813], [4.101, 9.314, 18.29], [3.613, 3.986, 23.904], [2.17, 7.484, 22.382], [4.761, 5.734, 23.47], [3.338, 7.336, 18.227], [7.26, 5.762, 18.353], [4.686, 7.346, 19.733], [10.009, 5.736, 23.486], [6.011, 5.735, 21.885], [6.053, 0.484, 23.852], [0.884, 2.267, 19.797], [1.84, 4.024, 20.389], [8.861, 7.487, 23.913], [9.922, 7.262, 19.959], [8.864, 0.493, 23.912], [1.869, 0.343, 20.119], [8.862, 3.985, 23.908], [4.759, 9.231, 23.476], [0.704, 9.126, 19.716], [0.76, 9.229, 21.901], [5.157, 2.234, 17.796], [8.567, 4.23, 17.714], [9.594, 9.209, 18.476], [0.804, 3.988, 23.85], [7.13, 7.477, 20.315], [5.684, 6.795, 15.346], [8.301, 8.645, 15.856], [3.288, 9.233, 22.088], [10.09, 4.024, 19.167], [1.932, 0.195, 16.94], [9.814, 7.231, 15.681], [8.54, 2.237, 22.088], [0.804, 0.486, 23.85], [7.426, 7.486, 22.379], [1.096, 6.191, 15.762], [3.612, 7.484, 23.903], [10.011, 9.235, 23.488], [5.845, 5.621, 19.773], [8.539, 9.238, 22.101], [3.285, 5.734, 22.087], [8.374, 0.423, 18.475], [0.767, 2.235, 21.895], [4.629, 3.968, 19.662], [7.194, 0.521, 20.205], [0.759, 5.739, 21.899], [3.291, 2.233, 22.094], [6.053, 3.991, 23.851], [6.077, 2.361, 19.705], [3.613, 0.482, 23.907], [5.618, 9.285, 19.778], [4.55, 5.59, 17.649], [4.26, 0.914, 15.944], [2.142, 5.671, 18.452], [7.427, 0.487, 22.384], [1.995, 7.575, 20.187], [8.538, 5.737, 22.098], [6.052, 7.481, 23.847], [8.348, 7.579, 18.713], [7.424, 3.987, 22.379], [3.66, 0.836, 18.071], [4.759, 2.234, 23.483], [9.927, 0.968, 19.537], [6.013, 2.241, 21.9], [2.514, 9.969, 14.52], [0.803, 7.486, 23.86], [6.014, 9.23, 21.894], [2.175, 3.984, 22.378], [2.176, 0.483, 22.38], [4.729, 0.7, 19.813], [2.403, 3.949, 16.509], [6.931, 0.575, 16.402], [0.431, 8.906, 15.433], [5.544, 5.153, 16.09], [1.092, 4.501, 15.671], [7.781, 2.404, 18.365], [3.273, 4.134, 18.298], [1.418, 4.19, 13.963], [5.975, 2.322, 16.091], [6.35, 1.923, 14.187], [6.985, 3.967, 16.372], [4.763, 3.72, 15.15], [7.594, 4.065, 10.106], [9.427, 0.542, 16.538], [4.919, 3.015, 13.472], [1.881, 9.206, 16.204], [10.065, 3.933, 16.311], [1.575, 8.385, 17.82], [9.38, 6.322, 17.378], [3.994, 0.214, 14.415], [3.865, 1.489, 13.269], [7.046, 9.195, 18.391], [8.259, 10.356, 15.595]]}, "structure_after_r2SCAN": {"cell_angstrom": [10.5, 10.5, 29.0], "elements": "Si O O O O O O Si O Si O O Si O Si Si O O O O O O O Si O Si Si Si O Si O O Si O Si O O O Si Si O O O O O O Si Si O O O O O O Si Si O O O O O Si Si O O O O Si O Si O Si Hf O O Hf O O Hf Hf Hf O O Hf O O Hf O O O O O O Hf Hf O O Hf O O O O O O O O Hf O O Hf O O Hf Hf O O Hf O O O O O O Hf O Hf O O O Hf O O O Hf Hf Hf Hf O O O O O Hf Hf O O O O Ga V O Ga O Ga O O O O O Ga V O O O V O O V", "tags": "111010101010111010011001010101100011111010010110000111001101001101000001211112221112221121212212111211121112221221221211222121111212212121212222111111111111111111111111", "positions_angstrom": [[7.359, 3.793, 11.638], [1.919, 0.369, 11.168], [8.676, 0.439, 13.792], [4.388, 4.452, 5.973], [2.666, 8.381, 11.669], [7.135, 4.186, 5.905], [1.95, 3.083, 11.752], [8.097, 5.47, 6.281], [8.083, 2.37, 11.999], [2.338, 1.19, 5.717], [6.473, 1.063, 9.711], [5.652, 2.505, 7.35], [5.631, 7.546, 9.571], [6.991, 6.655, 9.717], [9.297, 5.901, 12.524], [0.326, 8.301, 8.342], [8.248, 9.714, 10.725], [5.387, 7.601, 7.95], [7.51, 8.94, 6.884], [6.489, 0.292, 12.176], [5.382, 9.313, 14.266], [2.685, 3.723, 7.685], [7.8, 0.941, 7.474], [1.557, 4.546, 12.332], [9.202, 10.196, 5.328], [7.513, 1.248, 13.007], [0.176, 9.542, 5.66], [3.528, 7.02, 11.833], [9.549, 5.746, 5.58], [2.035, 1.899, 10.675], [8.86, 7.194, 11.661], [5.148, 8.707, 5.688], [6.307, 1.23, 8.122], [0.181, 9.492, 7.274], [1.601, 9.297, 10.89], [4.228, 7.151, 13.294], [9.548, 8.064, 9.279], [4.484, 6.887, 10.518], [7.326, 5.239, 8.994], [5.132, 10.328, 5.945], [9.607, 6.381, 14.019], [1.743, 5.409, 5.745], [5.978, 4.854, 8.186], [2.631, 5.668, 11.879], [0.517, 6.892, 7.552], [3.335, 1.989, 9.636], [4.843, 7.81, 14.656], [0.481, 6.482, 5.978], [0.49, 7.967, 5.192], [2.345, 2.781, 5.259], [3.814, 0.568, 5.399], [5.81, 9.04, 10.185], [1.546, 8.789, 9.332], [10.591, 5.109, 11.915], [2.765, 4.144, 6.114], [6.256, 7.944, 6.62], [5.776, 3.775, 11.951], [3.73, 8.01, 15.927], [8.501, 5.274, 7.856], [8.039, 4.912, 12.582], [6.557, 0.323, 5.282], [7.849, 10.387, 6.213], [6.735, 10.264, 10.664], [0.13, 9.048, 11.505], [1.267, 0.123, 5.087], [0.989, 2.311, 9.457], [5.297, 0.058, 7.57], [2.272, 2.344, 8.43], [1.971, 1.234, 7.3], [5.749, 4.013, 6.796], [7.004, 6.656, 6.001], [9.283, 8.489, 10.814], [10.376, 2.339, 23.42], [2.839, 2.502, 18.449], [7.501, 4.123, 20.258], [1.091, 5.765, 19.763], [4.476, 9.403, 18.228], [3.978, 4.087, 23.846], [2.535, 7.586, 22.324], [5.126, 5.836, 23.412], [3.738, 7.423, 18.136], [7.642, 5.863, 18.32], [5.065, 7.437, 19.655], [10.374, 5.838, 23.428], [6.376, 5.837, 21.827], [6.418, 0.586, 23.794], [1.268, 2.384, 19.734], [2.227, 4.128, 20.324], [9.226, 7.589, 23.855], [10.3, 7.346, 19.874], [9.229, 0.595, 23.854], [2.24, 0.441, 20.047], [9.227, 4.086, 23.85], [5.124, 9.333, 23.418], [1.1, 9.217, 19.66], [1.125, 9.331, 21.843], [5.52, 2.337, 17.729], [8.929, 4.343, 17.675], [9.979, 9.333, 18.454], [1.169, 4.089, 23.792], [7.503, 7.594, 20.25], [6.013, 6.852, 15.188], [8.671, 8.779, 15.793], [3.653, 9.335, 22.03], [10.47, 4.157, 19.099], [2.293, 0.275, 16.886], [10.153, 7.344, 15.575], [8.905, 2.339, 22.03], [1.169, 0.588, 23.793], [7.791, 7.588, 22.321], [1.425, 6.297, 15.698], [3.977, 7.586, 23.845], [10.376, 9.337, 23.43], [6.221, 5.723, 19.726], [8.904, 9.34, 22.043], [3.65, 5.836, 22.029], [8.764, 0.536, 18.414], [1.132, 2.337, 21.837], [5.01, 4.071, 19.586], [7.581, 0.62, 20.142], [1.124, 5.841, 21.841], [3.656, 2.335, 22.036], [6.418, 4.093, 23.793], [6.456, 2.456, 19.641], [3.978, 0.584, 23.849], [6.002, 9.376, 19.71], [4.948, 5.691, 17.569], [4.619, 0.972, 15.887], [2.544, 5.765, 18.393], [7.792, 0.589, 22.326], [2.362, 7.66, 20.139], [8.903, 5.839, 22.04], [6.417, 7.583, 23.789], [8.732, 7.693, 18.651], [7.789, 4.089, 22.321], [4.03, 0.92, 18.009], [5.124, 2.336, 23.425], [10.296, 1.126, 19.462], [6.378, 2.343, 21.842], [2.878, 10.044, 14.483], [1.168, 7.588, 23.802], [6.378, 9.332, 21.836], [2.54, 4.086, 22.32], [2.541, 0.585, 22.322], [5.117, 0.794, 19.738], [2.76, 4.056, 16.441], [7.326, 0.696, 16.317], [0.783, 9.017, 15.37], [5.916, 5.247, 16.01], [1.428, 4.603, 15.629], [8.147, 2.509, 18.298], [3.659, 4.226, 18.219], [1.63, 4.248, 13.921], [6.343, 2.431, 16.038], [6.597, 1.988, 14.136], [7.362, 4.068, 16.298], [5.098, 3.806, 15.139], [7.692, 4.128, 10.092], [9.821, 0.67, 16.468], [5.138, 3.089, 13.472], [2.232, 9.284, 16.161], [10.426, 4.032, 16.286], [1.945, 8.453, 17.763], [9.697, 6.459, 17.258], [4.345, 0.29, 14.352], [4.095, 1.585, 13.238], [7.421, 9.303, 18.32], [8.651, 10.484, 15.516]]}, "run_times": ["melt and quench of 2 cells with the learned potential PET-MAD, 64 runs (168 atoms): 2,579 to 6,578 s each on 4 vCPUs (AMD EPYC, Intel Xeon).", "r²SCAN relaxation, 128 runs (168 atoms): 126 to 1,663 s each on 16 vCPUs (AMD EPYC, Intel Xeon).", "HSE06 single point, 4 runs (168 atoms): 616 to 1,709 s each on 16 vCPUs (AMD EPYC, Intel Xeon)."]}